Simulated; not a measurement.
{"formula": "Dy(IO3)3·2H2O", "space_group": "P-1", "property": "orbital make-up of the electronic states", "method": {"name": "r²SCAN+rVV10, with Löwdin's projections of the states", "program": "our DFT code", "known_error": "In our tests on 61 crystals, our DFT code and VASP agreed within 0.05 eV on a centre and 1 point on a share nine times in ten, but another choice of orbitals often changes a share by 10 to 60% of itself, and typically moves a centre by 0.1 eV, or by 0.3 for an early metal's d and 0.7 for a metal's p."}, "notes": ["Our DFT code projects the states on free atoms' orbitals, made orthogonal by Löwdin's method, and our own script averages over energy, so counts and shares are approximate.", "A shell's centre is the mean energy of the middle 80% of its filled states, over all its element's atoms, and its marks are the means around their 10% and 90% points. Its count includes its share of the bonds, so a formally empty shell has one too.", "What a shell has below the lowest energy that is counted, as in the 2s bands of N, O and F, is left out, so its count can be short.", "Energies are from the valence-band top, and states are counted down to −12 eV. A shell may have gaps between its marks, so its centre is a mean and needn't be a level. Weight in a distant band can pull a mark far out, and the centre too.", "The shares of the highest filled and the lowest empty state are means over any states that are degenerate with them. Those within 0.3 eV can differ, since a flatter band nearby can outweigh that state.", "The rest of the states lies in shells that aren't named, such as most elements' outer s, or in no orbital, as between the atoms. Most metals' empty p shells aren't projected on, so their neighbours' counts and shares take in part of that weight.", "The d shell of Dy is wide enough to take in part of the neighbours' states, so its weight in the filled states can be too high.", "These states are calculated without spin–orbit coupling, which would split I 5p.", "The remaining notes are on the crystal's structure and ground state.", "Dy is calculated as trivalent, with its 4f electrons held in the core, so their moment and levels are left out. Its PAW file is pslibrary's, regenerated with an added f projector that was set by agreement with VASP.", "The gap in r²SCAN+rVV10 is usually too narrow, but the 4f levels that are left out, above all Pr's and Tb's, can really lie inside a wide gap, and make the real one narrower still.", "The ground state's values with spin–orbit coupling are our DFT code's without it, plus the changes that VASP finds in r²SCAN, since our DFT code can't add it with our PAW files that hold 4f electrons in the core."], "values": {"filled_shells": {"Dy 5d": {"electrons_per_atom": 1.2, "centre_eV": -3.31, "lower_mark_eV": -6.7, "upper_mark_eV": -1.1}, "H 1s": {"electrons_per_atom": 0.4, "centre_eV": -6.56, "lower_mark_eV": -7.3, "upper_mark_eV": -3.5}, "I 5p": {"electrons_per_atom": 2.2, "centre_eV": -4.92, "lower_mark_eV": -7.0, "upper_mark_eV": -2.1}, "O 2p": {"electrons_per_atom": 4.9, "centre_eV": -2.37, "lower_mark_eV": -6.0, "upper_mark_eV": -0.5}}, "shares_within_0.3_eV_of_the_valence_band_top_percent": {"O 2p": 85, "I 5p": 5, "Dy 5d": 1, "the rest": 9}, "shares_within_0.3_eV_of_the_conduction_band_bottom_percent": {"I 5p": 54, "O 2p": 28, "Dy 5d": 2, "H 1s": 1, "the rest": 15}, "shares_of_the_highest_filled_state_percent": {"O 2p": 84, "I 5p": 6, "the rest": 10}, "shares_of_the_lowest_empty_state_percent": {"I 5p": 54, "O 2p": 27, "Dy 5d": 2, "the rest": 16}}, "structure": {"cell": {"a": 6.974, "b": 7.093, "c": 10.473, "alpha": 94.04, "beta": 104.65, "gamma": 109.48}, "sites": [["Dy", "2i", 0.1129, 0.4135, 0.2889], ["H", "2i", 0.1208, 0.2566, 0.9011], ["H", "2i", 0.1958, 0.0733, 0.893], ["H", "2i", 0.18, 0.0234, 0.3133], ["H", "2i", 0.2907, 0.0903, 0.2031], ["I", "2i", 0.2804, 0.7276, 0.0373], ["I", "2i", 0.2793, 0.3542, 0.6677], ["I", "2i", 0.3117, 0.8506, 0.5708], ["O", "2i", 0.0851, 0.63, 0.128], ["O", "2i", 0.0909, 0.8574, 0.6308], ["O", "2i", 0.1039, 0.8067, 0.9115], ["O", "2i", 0.1492, 0.7387, 0.3979], ["O", "2i", 0.227, 0.136, 0.267], ["O", "2i", 0.2242, 0.5597, 0.7488], ["O", "2i", 0.2419, 0.2204, 0.8945], ["O", "2i", 0.2886, 0.4667, 0.5166], ["O", "2i", 0.3935, 0.1134, 0.5425], ["O", "2i", 0.4394, 0.9716, 0.1402], ["O", "2i", 0.4368, 0.5487, 0.2435]], "relaxed_in": "r²SCAN+rVV10", "starting_structure": "a calculated one from the Materials Project"}, "ground_state": {"method": "r²SCAN+rVV10", "program": "our DFT code", "energy_above_hull_meV_per_atom": 0, "magnetic_order_without_4f_moments": "none"}, "run_times": {"this_property": ["Our DFT code, r²SCAN+rVV10 single point with density of states (38 atoms, 48 k-points, 486-point k-mesh for the density of states): 2.9 min on 16 vCPUs (AMD EPYC)."]}}